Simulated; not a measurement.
{"formula": "MnSb2Se4", "space_group": "C2/m", "property": "refractive index and optical absorption", "method": {"name": "r²SCAN+rVV10 by independent particles, moved to HSE06's gap, without excitons, local fields, phonons or spin–orbit coupling", "program": "dft", "known_error": "We have no test on magnets, and in our tests on 54 other crystals with direct gaps over 1.2 eV, it missed the refractive index measured below the gap by 3% on average."}, "notes": ["In a magnet one shift for all transitions is crude, and those within an ion's own shell, which colour many such crystals, are missing. Local fields would lower the index and the absorption most for light polarised perpendicular to its layers. In our tests on four layered semiconductors, that index less the one within the layers was 0.2 to 0.6 too high, so a large birefringence may be half the real one, and a small one many times too small or of the wrong sign. If p, d or f levels of Sb form a band edge, spin–orbit coupling mixes them, which can brighten a weak or forbidden transition, though not one that parity forbids, and can shrink the spread between polarisations.", "Spin–orbit coupling, which is left out, narrows the band gap by an estimated 0.06 eV, and may move the onsets by as much.", "The onsets share the error of HSE06's gap. In our tests on eight chalcogenides of divalent manganese, HSE06 missed the measured gap by 0.3 eV on average, and was about 1 eV too narrow in the one oxide.", "The remaining notes are on the crystal's structure and ground state.", "A non-collinear magnetic order, of which none was calculated, may be lower.", "Without a U, the gap in r²SCAN+rVV10 of a compound with moments on an open d shell can be several times too narrow.", "r²SCAN+rVV10 can choose the wrong magnetic order, or give one to a crystal that really has none."], "structure": {"cell": {"a": 13.204, "b": 3.967, "c": 15.419, "beta": 115.08}, "sites": [["Mn", "2a", 0, 0, 0], ["Mn", "2c", 0, 0, 0.5], ["Sb", "4i", 0.2314, 0, 0.3757], ["Sb", "4i", 0.3565, 0, 0.132], ["Se", "4i", 0.0124, 0, 0.1731], ["Se", "4i", 0.1653, 0, 0.6775], ["Se", "4i", 0.3419, 0, 0.9571], ["Se", "4i", 0.3952, 0, 0.5505]], "relaxed_in": "r²SCAN+rVV10", "starting_structure": "a calculated one from the Materials Project"}, "values": {"refractive_index_at_long_wavelengths": 3.58, "electronic_permittivity": 12.8, "refractive_index_at_589_nm": 4.74, "refractive_index_at_589_nm_by_polarisation": {"at 5° from c": 4.3, "nearly perpendicular to the bc plane": 4.75, "along b": 5.16}, "birefringence_at_long_wavelengths": 0.39, "birefringence_at_589_nm": 0.867, "abbe_number": null, "onset_of_direct_absorption_at_1_per_μm_eV": 1.6, "onset_above_band_gap_eV": 0.25, "onset_of_direct_absorption_at_10_per_μm_eV": 1.95, "direct_absorption_at_589_nm_per_μm": 20, "efficiency_of_an_ideal_solar_cell_0.5_μm_thick_by_direct_absorption_percent": 24.9}, "ground_state": {"method": "r²SCAN+rVV10", "program": "dft", "energy_above_hull_meV_per_atom": 0, "magnetic_order": "antiferromagnetic"}, "notes_on_the_results": {"notes": ["Every transition is moved up by 0.42 eV, which makes the least direct gap 1.51 eV, as in HSE06. The band gap in HSE06 is 1.35 eV, and without phonons nothing is absorbed between the two.", "The transition across r²SCAN+rVV10's least direct gap is weak: its Kane energy 2|p|²/m is 0.44 eV, as a mean over polarisations. That is summed over the 2 transitions within about 0.03 eV of the lowest. The first transition at that point whose mean Kane energy is 1 eV or more lies 0.67 eV higher.", "Some polarisation reaches 1 per μm at 1.56 eV, and at 1.70 eV all of them do, a spread of 0.14 eV. The first polarisation lies at 5° from a and the last along b, 90° apart.", "Up to 9 eV, the mean ε₂, smoothed, has a peak of 19 at 3.1 eV.", "Light of 589 nm lies above the direct gap, so the index there is the real part of a complex one, which we haven't tested and which can change fast with the wavelength. The mean index doesn't rise from 656 nm to 486, where it is 4.63 and 4.46, so it has no Abbe number.", "Sunlight (AM1.5G) offers 34.7 mA/cm² above the band gap of 1.35 eV, of which a film 500 nm thick on a mirror, with no reflection at its front, absorbs 25.8 by direct transitions. With only the radiative loss of a perfect absorber with that gap, a film's efficiency would be 24.9%."]}, "run_times": {"this_property": ["HSE06 single point with band energies (28 atoms, 15 k-points, bands at 9 k-points, spin-polarised): 94 s on 32 vCPUs (AMD EPYC).", "PBEsol+U single point (28 atoms, 4 k-points, spin-polarised): 17 s on 4 vCPUs (AMD EPYC).", "HSE06 single point (28 atoms, 15 k-points, spin-polarised): 7.8 min on 32 vCPUs (AMD EPYC).", "r²SCAN+rVV10 single point with independent-particle optics, 2 runs (28 atoms, 60 k-points, spin-polarised): 87 s (1 k-point for the optics, 62 empty bands) and 1.9 h (152 empty bands) on 16 vCPUs (AMD EPYC).", "Together these used 36 vCPU-hours."]}}